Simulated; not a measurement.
{"formula": "Sc5CBi2Sb", "space_group": "P4/mmm", "property": "magnetic moments under pressure", "method": {"name": "r²SCAN, from cells of slightly less and more volume with the shape and atoms relaxed, at 0 K", "program": "dft", "known_error": "In our tests of r²SCAN on three strongly magnetic metals, the net moment's fall with pressure was within 12% of the measured one in two of them, but three times too small in YFe₂, and in 29 crystals whose d ln m/d ln V was 1 or more, another meta-GGA found no magnetic order in half, and typically differed by a factor of two in the rest."}, "notes": ["The values leave out spin–orbit coupling."], "caution": "The crystal's structure or ground state is in some doubt; see the notes after the results.", "values": {"log_moment_slope_with_log_volume": 2.8, "hydrostatic_bulk_modulus_GPa": 75.8}, "structure": {"cell": {"a": 4.42, "c": 10.502}, "sites": [["Sc", "1a", 0, 0, 0], ["Sc", "2e", 0, 0.5, 0.5], ["Sc", "2h", 0.5, 0.5, 0.2776], ["C", "1d", 0.5, 0.5, 0.5], ["Bi", "2g", 0, 0, 0.2875], ["Sb", "1c", 0.5, 0.5, 0]], "relaxed_in": "r²SCAN", "starting_structure": "a calculated one from the Alexandria database"}, "ground_state": {"method": "r²SCAN", "program": "dft", "energy_above_hull_meV_per_atom": 26, "magnetic_order": "ferromagnetic", "kind_of_order_is_decided_in_this_method": false}, "notes_on_the_results": {"notes": ["With 2% less and more volume (steps of 0.02 in ln V), and the shape and atoms relaxed, in the same magnetic order, the pressure changes by +1.58 and −1.45 GPa, which is a bulk modulus of 75.8 GPa. Each 1% of volume changes a by 0.35% and c by 0.30%.", "The integral of the spin density's size, which is 0.17 μB per atom, changes by −6.04% when squeezed and by +5.15% when stretched, so d ln m/d ln V is 2.80. The net moment changes by −0.074 and +0.061 μB per formula unit.", "The remaining notes are on the crystal's structure and ground state.", "The magnetic order is undecided, since the lowest states are too close to rank with confidence. DFT often gives a metal weak moments that the real one lacks, so this one's may not be real."]}, "run_times": {"this_property": ["r²SCAN relaxation in a fixed cell, 5 runs (9 atoms, 432 k-points, spin-polarised): from 16 s (2 steps) to 31 s (4 steps) on 16 vCPUs (AMD EPYC), summing to 1.8 min."]}}